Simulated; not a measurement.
{"formula": "NaMnCrCl6", "space_group": "P-31c", "property": "relaxed structure and formation energy", "method": {"name": "r²SCAN+U (U = 1.7 eV on Mn and 1 eV on Cr)", "program": "dft", "known_error": "On oxides and halides with a U in our tests, it missed measured formation enthalpies by 0.03 eV per atom and volumes by 1% on average. Its competing phases and elements may have used any of our builds. Put on one zero, their energies agreed within 0.13 meV per atom in nine of ten, but about one magnetic run in fifty ended in another state."}, "notes": ["A learned potential took the relaxation's first steps, and DFT finished it. No distortion of lower symmetry was looked for, except any that an order of spins or orbitals brings, so the crystal may be unstable against one.", "The hull is built from a list of measured and predicted phases of these elements, in the same method. Most of those were relaxed by a learned potential and then loosely by DFT, which in a few left the potential's cell as it was.", "The energies of the metals with a U, and of O₂, F₂ and Cl₂, each have a shift that is fitted to measured formation enthalpies.", "The formation energy is relative to bcc Na, Mn's fitted energy, Cr's fitted energy and Cl₂'s fitted energy.", "Our list of phases has no other structure of this formula, so none was compared.", "In our tests on five chlorides and bromides, the gap in r²SCAN with a U was up to 1.5 eV too narrow.", "r²SCAN+U can choose the wrong magnetic order, or give one to a crystal that really has none."], "caution": "Some of these results are doubtful; see the notes after them.", "values": {"formation_energy_eV_per_atom": -1.64, "energy_above_hull_meV_per_atom": 2, "band_gap_eV": 2.25, "gap_is_direct": false, "least_direct_gap_eV": 2.29, "density_g_per_cm3": 2.7, "volume_Å3_per_atom": 23.44, "magnetic_order": "ferromagnetic", "kind_of_order_is_decided_in_this_method": false, "net_moment_μB_per_formula_unit": 8.0, "dimensions_of_bonding": 3, "is_polar": false, "nearest_neighbours_Å": {"Cr–Cl": 2.37, "Mn–Cl": 2.54, "Na–Cl": 2.83}, "neighbours": {"Na": "6 Cl at 2.83 Å [NaCl₆ octahedron]", "Mn": "6 Cl at 2.54 Å [MnCl₆ octahedron, angles 80 to 94°]", "Cr": "6 Cl at 2.37 Å [CrCl₆ octahedron, angles 87 to 93°]", "Cl": "1 Cr at 2.37 Å, 1 Mn at 2.54 Å and 1 Na at 2.83 Å"}, "shortest_distances_of_other_pairs_Å": {"Mn–Cr": 3.66}, "lowest_mixture_of_other_formulas": [{"formula": "Na2Mn3Cl8", "space_group": "R-3m", "share_of_atoms": 0.451, "formation_energy_eV_per_atom": -1.778, "structure_is_from": "the Materials Project"}, {"formula": "CrCl3", "space_group": "R-3", "share_of_atoms": 0.444, "formation_energy_eV_per_atom": -1.42, "structure_is_from": "the Materials Project"}, {"formula": "Na6MnCl8", "space_group": "Fm-3m", "share_of_atoms": 0.104, "formation_energy_eV_per_atom": -2.003, "structure_is_from": "the Materials Project"}], "energy_above_that_mixture_meV_per_atom": 2}, "structure": {"cell": {"a": 6.337, "c": 12.132}, "sites": [["Na", "2b", 0, 0, 0], ["Mn", "2c", "1/3", "2/3", 0.25], ["Cr", "2d", "2/3", "1/3", 0.25], ["Cl", "12i", 0.0206, 0.3707, 0.6372]], "relaxed_in": "r²SCAN+U (U = 1.7 eV on Mn and 1 eV on Cr)", "before_relaxation": {"source": "a calculated one from the Alexandria database", "space_group": "P-31c", "cell": {"a": 6.363, "c": 12.402}, "sites": [["Na", "2b", 0, 0, 0], ["Mn", "2c", "1/3", "2/3", 0.25], ["Cr", "2d", "2/3", "1/3", 0.25], ["Cl", "12i", 0.0196, 0.3734, 0.6397]]}}, "notes_on_the_results": {"notes": ["Through its 6 Cl, Na shares corners with 6 Mn and 6 Cr. Through its 6 Cl, Mn shares edges with 3 Cr, and corners with 6 Na. Through its 6 Cl, Cr shares edges with 3 Mn, and corners with 6 Na.", "The magnetic order is undecided, since the lowest states are too close to rank with confidence.", "Occupations of the d shells' natural orbitals, out of 1 for each spin, with U = 1 eV on Cr and 1.7 eV on Mn: Mn, majority 1.00 × 5 and minority 0.09 × 2, 0.02 × 3; Cr, majority 0.98 × 3, 0.37 × 2 and minority 0.25 × 2, 0.08 × 3.", "The band gap is indirect, from a point near k = (0.67, −0.33, 0.33) to a point near k = (0.4, −0.17, 0.33). At their nearest, the two edges' k-points lie 0.26 Å⁻¹ apart. Both edges of the gap belong to the majority spin. The least direct gap within one spin lies at a point near k = (0.57, −0.29, 0.42). Here k is in the reciprocal axes of the conventional cell."]}, "run_times": {"relaxation_and_ground_state": ["The learned potential PET-OMat, first guess at the structure, which DFT may not use (18 atoms): 6 s on 4 vCPUs (AMD EPYC).", "r²SCAN+U single point, 7 runs (18 atoms, 32 k-points, spin-polarised): from 15 s (light settings) to 37 s on 4 vCPUs, summing to 3.0 min.", "r²SCAN+U single point, 14 runs (spin-polarised): from 9 s (36 atoms, 16 k-points, light settings) to 2.0 min (72 atoms, 48 k-points) on 16 vCPUs, summing to 7.3 min.", "r²SCAN+U relaxation (18 atoms, 32 k-points, spin-polarised, 6 steps): 14 s on 16 vCPUs (Intel Xeon).", "r²SCAN+U single point with band energies, 3 runs (18 atoms, 192 k-points, spin-polarised): from 27 s (bands at 33 k-points) to 40 s (bands at 40 k-points) on 16 vCPUs (Intel Xeon), summing to 1.8 min.", "Together these used 2.7 vCPU-hours."]}}